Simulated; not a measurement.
{"formula": "TiW", "space_group": "P2_1/m", "property": "plasma frequency and Fermi velocity", "method": {"name": "r²SCAN", "program": "The DFT code and BoltzTraP2 26.3.1", "known_error": "In our tests on 28 metals, its plasma frequencies missed the measured ones by 13% in the median and were mostly too high, most of all in the magnets Fe and FeSn, at 1.7 and 2.6 times the measured."}, "notes": ["BoltzTraP2 interpolated the bands from 6116 irreducible k-points. The sums over the Fermi surface are at 300 K, without spin–orbit coupling. The plasma frequency is Drude's, unscreened. All electrons are taken to have one mean free path λ, which isn't calculated. Correlations that make electrons heavier are left out."], "structure": {"cell": {"a": 6.39, "b": 4.504, "c": 6.922, "beta": 103.75}, "sites": [["Ti", "2e", 0.0384, 0.25, 0.1571], ["Ti", "2e", 0.3877, 0.25, 0.5062], ["Ti", "2e", 0.8686, 0.25, 0.507], ["W", "2e", 0.2129, 0.25, 0.8308], ["W", "2e", 0.5403, 0.25, 0.1622], ["W", "2e", 0.7044, 0.25, 0.8348]], "relaxed_in": "r²SCAN", "starting_structure": "a calculated one from the Open Quantum Materials Database"}, "values": {"plasma_frequency_eV": 4.11, "rms_fermi_velocity_1e5_m_per_s": 2.81, "resistivity_times_mean_free_path_1e-16_ohm_m2": 9.15, "lowest_plasma_frequency_eV": 3.58, "highest_plasma_frequency_eV": 4.76, "resistivity_times_mean_free_path_along_best_axis_1e-16_ohm_m2": 6.9, "resistivity_times_mean_free_path_along_worst_axis_1e-16_ohm_m2": 12.3}, "ground_state": {"method": "r²SCAN", "program": "dft", "energy_above_hull_meV_per_atom": 90, "magnetic_order": "none"}, "notes_on_the_results": {"notes": ["The plasma frequency is 4.76 eV at 4° from a, 3.89 along b and 3.58 at 4° from the normal to the ab plane, with a root mean square of 4.11. On their own k-mesh, these sums have 1.32 states per eV and atom at the Fermi level.", "The resistivity times λ is 6.90 × 10⁻¹⁶ Ω m² at 4° from a, 9.82 along b and 12.3 at 4° from the normal to the ab plane, with a harmonic mean of 9.15.", "The remaining notes are on the crystal's structure and ground state.", "Another structure of this formula, one from OQMD in space group Cmmm, lies 45 meV per atom below the crystal."]}, "run_times": {"this_property": ["r²SCAN single point with band energies, 15 runs (12 atoms, 240 k-points): from 9 s (bands at 116 k-points) to 1.9 min (bands at 1,092 k-points) on 16 vCPUs, summing to 9.0 min.", "BoltzTraP2, band interpolation and Boltzmann transport, 4 runs (12 atoms): from 5 s (13 bands, 116 irreducible k-points) to 31 s (14 bands, 2,184 irreducible k-points) on 4 vCPUs (Intel Xeon), summing to 48 s.", "BoltzTraP2, band interpolation and Boltzmann transport (12 atoms, 14 bands, 6,116 irreducible k-points): 1.8 min on 32 vCPUs (AMD EPYC).", "Together these used 3.4 vCPU-hours."]}}